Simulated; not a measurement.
{"formula": "TiNi4Ga", "space_group": "C2/m", "property": "electric field gradients and quadrupole couplings", "method": {"name": "r²SCAN", "program": "our DFT code", "known_error": "In our tests on 74 crystals, 83 quadrupole couplings of various elements lay typically 10% from the measured ones, and within 25% four times in five, though small ones can be far off."}, "notes": ["The gradients are for atoms at rest. Vzz is the tensor's principal value of largest size. A coupling is the size of eQVzz/h, for the isotope's tabulated quadrupole moment Q (Stone, IAEA, INDC(NDS)-0833, 2021). A site's number counts its element's sites in the structure's order."], "caution": "Some of these results are doubtful; see the notes after them.", "structure": {"cell": {"a": 8.303, "b": 3.381, "c": 5.307, "beta": 109.55}, "sites": [["Ti", "2a", 0, 0, 0], ["Ni", "4i", 0.3333, 0, 0.1663], ["Ni", "4i", 0.3355, 0, 0.6661], ["Ga", "2c", 0, 0, 0.5]], "relaxed_in": "r²SCAN", "starting_structure": "a calculated one from the Alexandria database"}, "values": {"sites": {"Ti": {"Vzz_1e21_V_per_m2": -1.79, "asymmetry": 0.96, "isotope": "49Ti", "quadrupole_coupling_size_MHz": 10.7, "highest_NQR_line_MHz": 2.06}, "Ni1": {"Vzz_1e21_V_per_m2": -1.99, "asymmetry": 0.67, "isotope": "61Ni", "quadrupole_coupling_size_MHz": 7.8, "highest_NQR_line_MHz": 4.18}, "Ni2": {"Vzz_1e21_V_per_m2": -2.03, "asymmetry": 0.2, "isotope": "61Ni", "quadrupole_coupling_size_MHz": 7.96, "highest_NQR_line_MHz": 4.0}, "Ga": {"Vzz_1e21_V_per_m2": -2.61, "asymmetry": 0.33, "Vzz_axis": "at 67° to its shortest bond (to Ni)", "isotope": "69Ga", "quadrupole_coupling_size_MHz": 10.8, "highest_NQR_line_MHz": 5.49}}}, "ground_state": {"method": "r²SCAN", "program": "our DFT code", "energy_above_hull_meV_per_atom": 90, "magnetic_order": "none"}, "notes_on_the_results": {"notes": ["By Löwdin's projections, Ga's p orbital along the axis of Vzz holds 0.98 electrons, and the two across it 0.92 each on average. These counts move charge from anions to cations, so they compare only between sites with like neighbours, and to about 0.03 electron. In our tests an imbalance of under 0.2 electron followed the gradient poorly.", "The gradient at Ni1 and Ni2 is less sure than the known error says. In our repeats of gradients over 0.3 × 10²¹ V/m² that passed our other checks, our DFT code's and VASP's sizes differed by over a quarter at 17 of 48 sites of Ni and 12 of 44 of Ir, against 4% of all others.", "At Ti, Ni1 and Ni2, a coarser mesh of k-points may change the gradient by up to a quarter, or by 0.04 × 10²¹ V/m² where it is small.", "Where the asymmetry is near 1, Vzz's sign and axis say little."]}, "run_times": {"this_property": ["Our DFT code, r²SCAN single point with electric field gradients, 2 runs (6 atoms): 25 s (2,800 k-points) and 49 s (5,808 k-points) on 16 vCPUs (Intel Xeon).", "Our DFT code, r²SCAN single point (6 atoms, 1,280 k-points): 49 s on 4 vCPUs (Intel Xeon).", "Together these used 23 vCPU-minutes."]}}